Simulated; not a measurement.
{"formula": "LiCaUF8", "space_group": "I-4", "property": "Bader charges", "method": {"name": "r²SCAN+U (U = 1 eV on uranium), with Bader's analysis of the density", "program": "our DFT code", "known_error": "In our tests on over 100 crystals, our DFT code's and VASP's mean charges of an element differed by 0.01 e in the median, and by about 0.3 e at most, in perchlorates, where our DFT code's match a calculation with all the electrons."}, "notes": ["A Bader charge is not an oxidation state: in a salt it's usually smaller, and in an alloy it also counts how the atoms share the space.", "Our own script averages the atoms' charges, and gives any maximum of the density on a bond between two like atoms of a non-metal or metalloid to those atoms.", "The values leave out spin–orbit coupling.", "The remaining notes are on the crystal's structure and ground state.", "The ground state's moments on uranium are the spins alone, without the orbital moments that spin–orbit coupling brings. The real moments on uranium, and their order, may be quite different, or they may vanish.", "In our tests on UO₂, CeO₂ and CeF₃, the gap in r²SCAN+U was about 1 to 3 eV too narrow (against the measured gaps in Chen and Kaltsoyannis, J. Phys. Chem. C 126, 11426, 2022; Lukens et al., Chemical Science, 2023; and Itoh et al., Journal of Luminescence, 2009).", "With spin–orbit coupling a gap in r²SCAN+U is usually too narrow, so it needn't be nearer the real one than the gap without.", "r²SCAN+U can choose the wrong magnetic order, or give one to a crystal that really has none."], "caution": "The crystal's structure or ground state is in some doubt; see the notes after the results.", "values": {"mean_charges_e": {"Li": 0.92, "Ca": 1.71, "U": 3.23, "F": -0.73}, "mean_basin_volumes_Å3": {"Li": 3.2, "Ca": 11.4, "U": 13.9, "F": 15.0}}, "structure": {"cell": {"a": 5.246, "c": 10.842}, "sites": [["Li", "2a", 0, 0, 0], ["Ca", "2c", 0, 0.5, 0.25], ["U", "2b", 0, 0, 0.5], ["F", "8g", 0.1654, 0.2027, 0.6556], ["F", "8g", 0.1743, 0.722, 0.0738]], "relaxed_in": "r²SCAN+U (U = 1 eV on uranium)", "starting_structure": "a calculated one from the Materials Project"}, "ground_state": {"method": "r²SCAN+U", "program": "our DFT code", "energy_above_hull_meV_per_atom": 56, "magnetic_order": "ferromagnetic", "kind_of_order_is_decided_in_this_method": false}, "notes_on_the_results": {"notes": ["The remaining notes are on the crystal's structure and ground state.", "The magnetic order is undecided, since the lowest states are too close to rank with confidence."]}, "run_times": {"this_property": ["Our DFT code, r²SCAN+U single point with Bader charges (11 atoms, 256 k-points, spin-polarised): 54 s on 4 vCPUs (AMD EPYC)."]}}